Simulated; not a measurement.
{"formula": "Cs2NaTlBr6", "space_group": "Fm-3m", "property": "spin–orbit splittings at the band edges", "method": {"name": "r²SCAN with spin–orbit coupling", "program": "dft", "known_error": "In our tests on 11 semiconductors with no atom heavier than tellurium, r²SCAN's split-off energies were typically 5% under the measured ones (in Carrier and Wei, arXiv:cond-mat/0403409), while its gaps are usually too narrow, and its spin splittings have had only one test against measurement (Sakano et al., arXiv:1205.3005)."}, "notes": ["The bands, and so the gap, were made self-consistent with spin–orbit coupling, with no atom moved.", "The crystal has an inversion, which with time reversal keeps every level twofold, so no band's spins are split.", "The remaining notes are on the crystal's structure and ground state.", "The gap of a halide in r²SCAN+rVV10 is typically 25 to 35% too narrow, by our tests."], "caution": "Some of these results are doubtful; see the notes after them.", "values": {"r²SCAN_gap_without_the_coupling_eV": 1.3, "r²SCAN_gap_with_the_coupling_eV": 1.21, "valence_top_at": "Γ", "conduction_bottom_at": "Γ", "valence_spin_splitting_meV": 0, "valence_spin_splitting_coefficient_α_eV_Å": 0, "conduction_spin_splitting_meV": 0, "conduction_spin_splitting_coefficient_α_eV_Å": 0}, "structure": {"cell": {"a": 11.157}, "sites": [["Cs", "8c", 0.25, 0.25, 0.25], ["Na", "4a", 0, 0, 0], ["Tl", "4b", 0.5, 0.5, 0.5], ["Br", "24e", 0.2546, 0, 0]], "relaxed_in": "r²SCAN+rVV10", "starting_structure": "a calculated one from the Materials Project"}, "ground_state": {"method": "r²SCAN+rVV10", "program": "dft", "energy_above_hull_meV_per_atom": 9, "magnetic_order": "none"}, "notes_on_the_results": {"notes": ["Without the coupling, the valence edge at Γ is a threefold level. With it, the second pair of levels there lies under 1 meV lower than the first, and the third 288 meV lower. The closest fit to one threefold level has a split-off energy of 288 meV. That doesn't count as a value, since without the coupling another level lies 351 meV lower, and the coupling here may be strong enough to mingle the two.", "Without the coupling, the conduction edge isn't a threefold level that lies clear of the other bands, so it gets no split-off energy."]}, "run_times": {"this_property": ["r²SCAN single point, 2 runs (10 atoms): 7 s (3×3×3 k-mesh) and 9 s (5×5×5 k-mesh) on 4 vCPUs (Intel Xeon).", "r²SCAN single point with band energies, 2 runs (10 atoms, 3×3×3 k-mesh): 8 s (bands at 2 k-points) and 9 s (bands at 20 k-points) on 4 vCPUs (Intel Xeon).", "r²SCAN+SOC single point with band energies (10 atoms, 3×3×3 k-mesh, with a search for the band edges over many further k-points): 7 s on 16 vCPUs (Intel Xeon).", "Together these used 4.1 vCPU-minutes."]}}